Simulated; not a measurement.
{"title": "H₂(g) + CH₃* → H* + CH₄(g), at a surface In atom on InP(111)A-2×2", "sort": "exchange with a surface group", "process": "epitaxy on InP from the vapour, or its doping, pretreatment or contamination", "equation": "H₂(g) + CH₃* → H* + CH₄(g)", "surface": "InP(111)A-2×2: one In vacancy in each 2×2 unit. It is clean but for the reacting site. The site is two bonded surface atoms (In and P), of which the first bears CH₃ and the second H. The step takes place at the first of those two atoms. In the equation, * marks a group on the surface.", "molecules": ["hydrogen"], "series": [{"series": "exchange with a surface group, as the face changes (reaction: H₂(g) + CH₃* → H* + CH₄(g); crystal: InP; cover of the other sites: none; other atom's group: H; at a surface In atom)", "what_changes": "the face", "here": "(111)A-2×2"}, {"series": "exchange with a surface group, as the crystal changes (reaction: H₂(g) + CH₃* → H* + CH₄(g); face: (111)A-2×2; cover of the other sites: none; other atom's group: H)", "what_changes": "the crystal", "here": "InP, at a surface In atom"}, {"series": "exchange with a surface group, as the reaction changes (crystal: InP; face: (111)A-2×2; cover of the other sites: none; other atom's group: H; at a surface In atom)", "what_changes": "the reaction", "here": "H₂(g) + CH₃* → H* + CH₄(g)"}], "method": {"slab": "The slab has 8 atomic layers, and was built at the bulk's r²SCAN+rVV10 lattice constants. Its lowest two layers are held, as is the underside's ending of H on three dangling bonds in four. The top's reconstruction and cover were chosen, and weren't tested against others. For this record DFT relaxed all but the 33 held atoms of the slab's 107 (In₄₅P₄₈CH₁₃), in a periodic cell of 14.42 by 14.42 Å at 60° (1.80 nm²) that is 30 Å high.", "dft": "Plane-wave PAW DFT in our DFT code, with a cutoff of 510 eV (around which the plane waves fade out), a 2×2 mesh of k-points shifted from Γ by 0.5 and 0.5 of a step, Gaussian smearing of 0.02 eV and a dipole correction. Each gas is one molecule in a box, at the same cutoff. Structures were converged on r²SCAN+rVV10's own forces, to 0.03 eV/Å unless a doubt says otherwise, by our optimiser, in which a learned potential only chooses the next point. Each energy is then a single point with a search for lower electronic states, magnetic ones included. The values in HSE06-D3(BJ), rev-vdW-DF2, RPBE and ωB97M-V are such single points on r²SCAN+rVV10's structures, and not those methods' own minima or saddles. RPBE has no dispersion term, so can put a state that dispersion binds, as it does a large adsorbed molecule, far too high.", "search": "Paths were searched with the potential PET-MAD (PET-MAD-S 1.6, learned from r²SCAN without spin), with D3(BJ) added. From 1 choice of reacting atoms it relaxed 137 poses with the bonds half made, tried to climb from 17 of them to saddles, and drove the bonds from 10 other starts, and found 13 paths, repeats included. 3 of the lowest paths were then tried in DFT. The record gives one that runs downhill from the gas if there is one, and otherwise the lowest, preferring those without side reactions. Each saddle has a negative curvature in DFT, and was followed down on both sides. A lower path, or another reaction altogether, may exist. Any barrier between the gas and the path's start wasn't searched for in DFT.", "zero_point_terms": "They are harmonic, from the vibrations of 11 atoms at and around the reacting bonds, with all the others held. Each is for r²SCAN+rVV10's own states, and needn't suit a method whose value is between others.", "warnings": "The optimiser's points go through the program's interface for dynamics, which can warn of a trajectory's energy whenever the search jumps to an unrelated structure. A real change of electronic state at a given structure shows against its single point, and is then listed as a doubt."}, "known_errors": ["This sort of step hasn't been checked against measurements. Where 17 of our saddles' energies from the gas were set against experiments, mostly for small molecules on silicon and metals, r²SCAN+rVV10 was off by 0.38 eV on average (70% of their mean size), and too low in 16. On the same structures the error was 0.30 eV (55%) in rev-vdW-DF2, 0.28 eV (51%) in RPBE.", "In 94 random steps of this kind, a second search with two to four times the tries found a path more than 0.1 eV lower, or one with no barrier, in 6, where barriers averaged 1.0 eV. Six slower ones hadn't ended, and neither search can find a mechanism that wasn't among its routes.", "On our structures, mostly of non-metals, VASP's single points repeated 133 of r²SCAN+rVV10's barriers to 0.008 eV on average (1% of their mean size), and 159 reaction energies to 0.012 eV (1%). A finer k-mesh moved such values by under 0.01 eV on average (under 1%), and by 0.17 eV at most.", "Energies are electronic ones, extrapolated to no smearing, with no zero-point, thermal or entropy terms and no spin–orbit coupling. They hold for this slab and coverage, and the slab's size wasn't varied for this case."], "reacting_bonds": {"site_and_mechanism": "the molecule's H atom bonds to the surface group's C atom, and the rest of the molecule stays on the surface", "bonds_to_form": ["H109–C104"], "bonds_to_break": ["H108–H109", "In4–C104"], "pairs_that_the_search_drew_together": ["H108–In4"]}, "outcome": "One saddle was found on the path.", "values": [{"quantity": "barrier", "definition": "The energy of the saddle less that of the path's start.", "eV": {"r²SCAN+rVV10": 1.22, "HSE06-D3(BJ)": 1.29, "rev-vdW-DF2": 1.25, "RPBE": 1.39, "ωB97M-V": 1.53}, "agreement": "The slab's 4 methods with dispersion span 0.31 eV, or 25% of r²SCAN+rVV10's value.", "zero_point_term_to_add_eV": {"r²SCAN+rVV10": 0.01}}, {"quantity": "saddle's energy from the gas", "definition": "The energy of the saddle less that of the reactants apart. It's negative where the saddle lies below the gas's level.", "eV": {"r²SCAN+rVV10": 1.16, "HSE06-D3(BJ)": 1.21, "rev-vdW-DF2": 1.21, "RPBE": 1.42, "ωB97M-V": 1.44}, "agreement": "The slab's 4 methods with dispersion agree on the sign, and span 0.28 eV, or 24% of r²SCAN+rVV10's value. RPBE, without dispersion, has the same sign as r²SCAN+rVV10.", "zero_point_term_to_add_eV": {"r²SCAN+rVV10": 0.06}}, {"quantity": "reverse barrier", "definition": "The energy of the saddle less that of the path's end.", "eV": {"r²SCAN+rVV10": 1.76, "HSE06-D3(BJ)": 1.84, "rev-vdW-DF2": 1.71, "RPBE": 1.86, "ωB97M-V": 2.08}, "agreement": "The slab's 4 methods with dispersion span 0.37 eV, or 21% of r²SCAN+rVV10's value.", "zero_point_term_to_add_eV": {"r²SCAN+rVV10": -0.11}}, {"quantity": "largest rise", "definition": "Each method's own largest rise from one state to a later one, between the reactants and the products, among the states that it calculated. In r²SCAN+rVV10 it's from the path's start to the saddle.", "eV": {"r²SCAN+rVV10": 1.22, "HSE06-D3(BJ)": 1.29, "rev-vdW-DF2": 1.25, "RPBE": 1.42, "ωB97M-V": 1.53}, "agreement": "The slab's 4 methods with dispersion span 0.31 eV, or 25% of r²SCAN+rVV10's value.", "zero_point_term_to_add_eV": {"r²SCAN+rVV10": 0.01}}, {"quantity": "adsorption energy", "definition": "The energy of the path's start less that of the reactants apart. It's negative where the gas binds, before it reacts. Only places near the reacting sites were searched.", "eV": {"r²SCAN+rVV10": -0.06, "HSE06-D3(BJ)": -0.09, "rev-vdW-DF2": -0.05, "RPBE": 0.04, "ωB97M-V": -0.09}, "agreement": "The slab's 4 methods with dispersion agree on the sign, and span 0.04 eV. RPBE, without dispersion, has the opposite sign to r²SCAN+rVV10.", "zero_point_term_to_add_eV": {"r²SCAN+rVV10": 0.06}}, {"quantity": "reaction energy", "definition": "The energy of the products apart less that of the reactants apart. It's negative where the step releases energy. The surface after was relaxed from this path's end, and may not be in its lowest form.", "eV": {"r²SCAN+rVV10": -0.42, "HSE06-D3(BJ)": -0.44, "rev-vdW-DF2": -0.38, "RPBE": -0.51, "ωB97M-V": -0.44}, "agreement": "The slab's 4 methods with dispersion agree on the sign, and span 0.06 eV, or 14% of r²SCAN+rVV10's value. RPBE, without dispersion, has the same sign as r²SCAN+rVV10.", "zero_point_term_to_add_eV": {"r²SCAN+rVV10": 0.15}}, {"quantity": "reaction energy before anything leaves", "definition": "The energy of the path's end less that of the reactants apart.", "eV": {"r²SCAN+rVV10": -0.6, "HSE06-D3(BJ)": -0.64, "rev-vdW-DF2": -0.51, "RPBE": -0.43, "ωB97M-V": -0.64}, "agreement": "The slab's 4 methods with dispersion agree on the sign, and span 0.13 eV, or 22% of r²SCAN+rVV10's value. RPBE, without dispersion, has the same sign as r²SCAN+rVV10.", "zero_point_term_to_add_eV": {"r²SCAN+rVV10": 0.17}}, {"quantity": "desorption energy of what leaves", "definition": "The energy of the products apart less that of the path's end. It includes the surface's relaxation afterwards, and no barrier to it was searched for.", "eV": {"r²SCAN+rVV10": 0.18, "HSE06-D3(BJ)": 0.2, "rev-vdW-DF2": 0.13, "RPBE": -0.08, "ωB97M-V": 0.2}, "agreement": "The slab's 4 methods with dispersion agree on the sign, and span 0.07 eV, or 39% of r²SCAN+rVV10's value. RPBE, without dispersion, has the opposite sign to r²SCAN+rVV10.", "zero_point_term_to_add_eV": {"r²SCAN+rVV10": -0.02}}], "rate_constants": {"about": "log₁₀ of rates in s⁻¹ over one saddle at one site, by harmonic transition-state theory. Each takes its method's energies, and r²SCAN+rVV10's quantum vibrations of the atoms that the zero-point terms cover, with those under 50 cm⁻¹ raised to that. The spread is that of the methods with dispersion. It isn't the whole error, since tunnelling, other paths, anharmonic motion and the other atoms' entropy are left out. None is given where a barrier is too low for the theory, or from a molecule that the method binds by under 3kT. They haven't been checked against measurements, and aren't rates of growth or etching.", "tables": [{"of": "From the gas over the saddle. It's for a free site and an ideal gas at 1 Torr, and holds while adsorbed molecules mostly desorb again. None is given where they would mostly fill the site.", "rates": [{"celsius": 400, "log10_per_second": {"r²SCAN+rVV10": -5.5, "HSE06-D3(BJ)": -5.9, "rev-vdW-DF2": -5.9, "RPBE": -7.5, "ωB97M-V": -7.6}, "spread_in_decades": 2.1}, {"celsius": 550, "log10_per_second": {"r²SCAN+rVV10": -3.9, "HSE06-D3(BJ)": -4.2, "rev-vdW-DF2": -4.2, "RPBE": -5.6, "ωB97M-V": -5.7}, "spread_in_decades": 1.8}, {"celsius": 700, "log10_per_second": {"r²SCAN+rVV10": -2.8, "HSE06-D3(BJ)": -3.1, "rev-vdW-DF2": -3.1, "RPBE": -4.2, "ωB97M-V": -4.3}, "spread_in_decades": 1.5}]}, {"of": "Backwards from the path's end over the saddle. The molecule can desorb instead, so this doesn't rank gases by how readily they react.", "rates": [{"celsius": 400, "log10_per_second": {"r²SCAN+rVV10": null, "HSE06-D3(BJ)": null, "rev-vdW-DF2": null, "RPBE": null, "ωB97M-V": -4.3}}]}]}, "states": {"about": "All of these are r²SCAN+rVV10's, unless a key names another method. An atom's number is its place in the cell, and a bonded neighbour is any atom within about 1.3 times the sum of the covalent radii, which at a saddle can be a mere contact. Energies count from the surface before the step, with any arriving gas far away. An imaginary wavenumber is from DFT's curvature along a direction that the optimiser's model gave, so its size is a lower limit. Stiff vibrations are the harmonic ones above 1300 cm⁻¹, of the atoms around the reacting bonds alone. A slab's gap and edges are those of the whole thin slab at its k-points, surface states and underside included, so they aren't the material's own. Those points omit Γ, so they can overstate even the slab's gap, and serve only to compare states. Where a molecule has no bound empty level, its LUMO is a state of its box. The dipole is the whole cell's, and is positive where its positive end is on top.", "in_order": [{"state": "the surface before the step", "is": "a minimum", "lengths_Å": {"In4–C104": 2.17}, "stiff_vibrations_per_cm": [1448, 1450, 2361, 3030, 3119, 3127], "bonded_neighbours_Å": {"In4": "C104 2.17, P17 2.55, P14 2.61, P13 2.63", "C104": "H105 1.09, H106 1.09, H107 1.09, In4 2.17"}, "bader_charges_e": {"In4": 1.05, "C104": -0.36}, "gap_eV": {"r²SCAN+rVV10": 1.5, "HSE06-D3(BJ)": 1.9}, "band_edges_from_the_vacuum_eV": {"r²SCAN+rVV10": {"highest_filled": -4.58, "lowest_empty": -3.07}, "HSE06-D3(BJ)": {"highest_filled": -4.78, "lowest_empty": -2.88}}, "dipole_e_Å": 0.08}, {"state": "the arriving gas", "is": "a molecule of H₂", "lengths_Å": {"H108–H109": 0.74}, "stiff_vibrations_per_cm": [4431], "bonded_neighbours_Å": {"H108": "H109 0.74", "H109": "H108 0.74"}, "bader_charges_e": {"H108": 0.0, "H109": 0.0}, "homo_lumo_gap_eV": {"r²SCAN+rVV10": 10.91, "HSE06-D3(BJ)": 11.48}}, {"state": "the path's start", "is": "a minimum", "energy_eV": -0.06, "lengths_Å": {"H109–C104": 3.51, "H108–H109": 0.75, "In4–C104": 2.18, "H108–In4": 4.86}, "stiff_vibrations_per_cm": [1451, 1453, 2362, 3032, 3122, 3123, 4370], "bonded_neighbours_Å": {"In4": "C104 2.18, P17 2.55, P14 2.62, P13 2.63", "C104": "H105 1.09, H107 1.09, H106 1.09, In4 2.18", "H108": "H109 0.75", "H109": "H108 0.75"}, "bader_charges_e": {"In4": 1.05, "C104": -0.36, "H108": 0.0, "H109": 0.0, "sum over the atoms from the gas": 0.0}, "gap_eV": {"r²SCAN+rVV10": 1.52, "HSE06-D3(BJ)": 1.91}, "dipole_e_Å": 0.12}, {"state": "the saddle", "is": "a saddle", "energy_eV": 1.16, "lengths_Å": {"H109–C104": 1.49, "H108–H109": 0.97, "In4–C104": 2.42, "H108–In4": 3.25}, "angles_deg": {"H108–H109–C104": 161, "In4–C104–H109": 76}, "imaginary_wavenumber_per_cm": 1025, "stiff_vibrations_per_cm": [1378, 1443, 1479, 1567, 2375, 2927, 3058, 3131], "bonded_neighbours_Å": {"In4": "C104 2.42, P17 2.52, P13 2.52, P14 2.62", "C104": "H107 1.09, H106 1.09, H105 1.10, In4 2.42", "H108": "H109 0.97, In3 2.02", "H109": "H108 0.97"}, "bader_charges_e": {"In4": 1.02, "C104": -0.38, "H108": -0.34, "H109": 0.22}, "gap_eV": {"r²SCAN+rVV10": 1.46, "HSE06-D3(BJ)": 1.85}, "dipole_e_Å": 0.21, "other_bonds_since_the_reactants": "In3–H108 formed"}, {"state": "the path's end", "is": "a minimum", "energy_eV": -0.6, "lengths_Å": {"H109–C104": 1.09, "H108–H109": 3.01, "In4–C104": 3.24, "H108–In4": 4.86}, "bonded_neighbours_Å": {"In4": "P17 2.48, P13 2.51, P14 2.53", "C104": "H107 1.09, H106 1.09, H109 1.09, H105 1.09", "H108": "In3 1.74", "H109": "C104 1.09"}, "bader_charges_e": {"In4": 0.9, "C104": -0.02, "H108": -0.37, "H109": 0.0}, "gap_eV": {"r²SCAN+rVV10": 1.51, "HSE06-D3(BJ)": 1.91}, "dipole_e_Å": 0.11, "other_bonds_since_the_reactants": "In3–H108 formed"}, {"state": "the surface after the step", "is": "a minimum", "lengths_Å": {"H108–In4": 4.91}, "stiff_vibrations_per_cm": [1733, 2365], "bonded_neighbours_Å": {"In4": "P17 2.48, P13 2.51, P14 2.53", "H108": "In3 1.74"}, "bader_charges_e": {"In4": 0.86, "H108": -0.36}, "gap_eV": {"r²SCAN+rVV10": 1.49, "HSE06-D3(BJ)": 1.89}, "band_edges_from_the_vacuum_eV": {"r²SCAN+rVV10": {"highest_filled": -4.66, "lowest_empty": -3.17}, "HSE06-D3(BJ)": {"highest_filled": -4.85, "lowest_empty": -2.95}}, "dipole_e_Å": 0.0, "other_bonds_since_the_reactants": "In3–H108 formed"}, {"state": "the leaving gas", "is": "a molecule of CH₄", "lengths_Å": {"H109–C104": 1.09}, "bonded_neighbours_Å": {"C104": "H106 1.09, H107 1.09, H109 1.09, H105 1.09", "H109": "C104 1.09"}, "bader_charges_e": {"C104": 0.02, "H109": -0.01}, "homo_lumo_gap_eV": {"r²SCAN+rVV10": 9.74, "HSE06-D3(BJ)": 10.18}}]}, "structures": {"about": "Positions in Å of the reacting groups and the atoms that hold them, with the vacuum along +z. The slab is periodic in its plane, so two bonded atoms may be printed a cell apart. The minima and saddles are r²SCAN+rVV10's.", "the path's start": "In3 13.34 2.19 17.82; In4 9.62 4.34 18.56; P13 10.84 2.23 17.56; P14 7.19 4.17 17.61; P17 10.66 6.51 17.75; C104 9.52 4.00 20.70; H105 8.68 4.56 21.12; H106 9.38 2.94 20.90; H107 10.44 4.34 21.19; H108 13.15 1.92 20.87; H109 12.44 2.06 20.69", "the saddle": "In3 13.20 2.28 18.15; In4 9.80 4.20 18.24; P13 10.82 2.08 17.31; P14 7.24 4.16 17.68; P17 10.69 6.50 17.75; C104 10.17 3.83 20.60; H105 9.18 4.31 20.55; H106 10.01 2.88 21.12; H107 10.78 4.50 21.21; H108 12.26 2.84 19.85; H109 11.40 3.27 19.96", "the path's end": "In3 13.36 2.18 18.54; In4 9.65 4.33 17.84; P13 10.93 2.18 17.55; P14 7.13 4.16 17.61; P17 10.68 6.58 17.71; C104 9.85 4.17 21.07; H105 8.87 4.05 20.61; H106 9.77 3.91 22.13; H107 10.18 5.20 20.98; H108 13.17 2.01 20.26; H109 10.57 3.50 20.61"}, "run_times": ["relaxations with the learned potential PET-MAD and D3(BJ) (107 atoms): 77 s on 8 vCPUs (AMD EPYC).", "search for the step's paths with the learned potential PET-MAD and D3(BJ) (109 atoms): 1,589 s on 16 vCPUs (AMD EPYC).", "r²SCAN+rVV10 relaxation in our DFT code, with the learned potential PET-MAD choosing the steps, 4 runs (104 to 109 atoms): 65 to 671 s each on 16 vCPUs (AMD EPYC, Intel Xeon).", "r²SCAN+rVV10 single point in our DFT code, with a search for lower electronic states, 7 runs (104 to 109 atoms): 169 to 567 s each on 16 vCPUs (AMD EPYC, AMD EPYC 9755, Intel Xeon, Intel Xeon 6975P-C).", "r²SCAN+rVV10 relaxation of a molecule in our DFT code, with the learned potential PET-MAD choosing the steps, 2 runs (2 to 5 atoms): 15 to 23 s each on 8 vCPUs (AMD EPYC).", "r²SCAN+rVV10 single point of a molecule in our DFT code, with a search for lower electronic states, 2 runs (2 to 5 atoms): 18 to 54 s each on 8 vCPUs (AMD EPYC, Intel Xeon).", "r²SCAN+rVV10 search for saddles and their ends in our DFT code, with the learned potential PET-MAD choosing the steps (109 atoms): 3,081 s on 16 vCPUs (Intel Xeon).", "rev-vdW-DF2 single point of a molecule in our DFT code, with a search for lower electronic states, 2 runs (2 to 5 atoms): 9 to 16 s each on 8 vCPUs (AMD EPYC).", "RPBE single point of a molecule in our DFT code, with a search for lower electronic states, 2 runs (2 to 5 atoms): 6 to 19 s each on 8 vCPUs (AMD EPYC, Intel Xeon).", "HSE06-D3(BJ) single point of a molecule in our DFT code, with a search for lower electronic states, 2 runs (2 to 5 atoms): 9 to 32 s each on 8 vCPUs (AMD EPYC, Intel Xeon).", "ωB97M-V single point of a molecule in our DFT code, with a search for lower electronic states, 2 runs (2 to 5 atoms): 22 to 94 s each on 8 vCPUs (AMD EPYC, Intel Xeon).", "rev-vdW-DF2 single point in our DFT code, with a search for lower electronic states (107 atoms): 288 s on 16 vCPUs (AMD EPYC 9755).", "RPBE single point in our DFT code, with a search for lower electronic states (107 atoms): 146 s on 16 vCPUs (AMD EPYC).", "HSE06-D3(BJ) single point in our DFT code, with a search for lower electronic states (107 atoms): 33 s on one H100.", "ωB97M-V single point in our DFT code, with a search for lower electronic states (107 atoms): 111 s on one H100.", "rev-vdW-DF2 single points on 4 structures in our DFT code, with a search for lower electronic states (109 atoms): 513 s on 16 vCPUs (AMD EPYC).", "RPBE single points on 4 structures in our DFT code, with a search for lower electronic states (109 atoms): 443 s on 16 vCPUs (AMD EPYC).", "HSE06-D3(BJ) single points on 4 structures in our DFT code, with a search for lower electronic states (109 atoms): 131 s on one H100.", "ωB97M-V single points on 4 structures in our DFT code, with a search for lower electronic states (109 atoms): 11,961 s on 32 vCPUs (AMD EPYC).", "r²SCAN+rVV10 force constants by finite differences in our DFT code, 5 runs (104 to 109 atoms): 1,619 to 2,547 s each on 16 vCPUs (AMD EPYC, AMD EPYC 9755, Intel Xeon).", "r²SCAN+rVV10 force constants by finite differences in our DFT code, 2 runs (2 to 5 atoms): 22 to 165 s each on 8 vCPUs (AMD EPYC, Intel Xeon)."]}